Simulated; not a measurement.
{"formula": "ZrO2", "space_group": "P2_1/c", "property": "point defect", "of": {"defect": "C on O's site", "site": ["O", "4e", 0.4313, 0.1674, 0.6551]}, "method": {"name": "DD-RSH-CAM supercell at one k-point, with the atoms relaxed from where r²SCAN left them after a search in PBEsol, and corrected for its size, with r²SCAN's changes of energy in a larger supercell of 144 atoms", "program": "VASP 6.6.1, with our DFT code for the band gap and the permittivities, and pydefect 0.10.1 for the correction", "known_error": "Four deep acceptors' levels were 0.4 to 1.2 eV deeper than measured; those tests had no larger supercell and no relaxation in the hybrid."}, "notes": ["The remaining notes are on the crystal's structure and ground state.", "The gap in r²SCAN is typically 20 to 30% too narrow, by our tests."], "caution": "Some of these results are doubtful; see the notes after them.", "values": {"host_band_gap_eV": 6.27, "stable_charges": null, "transition_levels": [{"charges": "+4/+3", "above_valence_band_eV": 3.22, "below_conduction_band_eV": 3.06}, {"charges": "+3/+1", "above_valence_band_eV": null, "below_conduction_band_eV": null}, {"charges": "+1/-1", "above_valence_band_eV": null, "below_conduction_band_eV": null}, {"charges": "-1/-2", "above_valence_band_eV": 4.03, "below_conduction_band_eV": 2.24}], "capture_of_a_carrier": {"charge_before": 3, "captures": "hole", "zero_phonon_line_eV": 3.22, "relaxation_energy_eV": 1.44, "mean_phonon_energy_meV": 102, "huang_rhys_factor": 14.2, "classical_barrier_to_nonradiative_capture_eV": 0.55, "emission_peak_if_radiative_eV": 1.78, "emission_width_at_300_K_eV": 0.92}}, "structure": {"cell": {"a": 5.154, "b": 5.225, "c": 5.332, "beta": 99.41}, "sites": [["Zr", "4e", 0.2239, 0.0422, 0.2903], ["O", "4e", 0.0503, 0.7427, 0.5222], ["O", "4e", 0.4313, 0.1674, 0.6551]], "relaxed_in": "r²SCAN", "starting_structure": "a measured one from the Crystallography Open Database"}, "ground_state": {"method": "r²SCAN", "program": "our DFT code", "energy_above_hull_meV_per_atom": 0, "magnetic_order": "none"}, "notes_on_the_results": {"notes": ["Charges from +4 to −2 were calculated, in a supercell of 72 atoms whose images lie 9.6 Å apart. There, at one mean-value k-point, away from Γ, VASP relaxed 104 defect structures with PBEsol, and then, with r²SCAN, the best at each charge that the defect held. A relaxation stops, often at its first step in the second functional, once it is predicted to gain under 4 meV more in the first or 8 meV in the second, and that gain is counted. One that runs out of steps may have up to 50 meV left. The size correction (after Kumagai and Oba) uses a static permittivity of 17 to 23 by axis. Each of two sites of O had its own search through the charges. The numbers here are for the site O2, on which the defect costs least in r²SCAN, to within 0.05 eV, at a charge of +3.", "VASP then relaxed the perfect cell and seven of the defect's structures in DD-RSH-CAM, on the same lattice. The perfect cell's atoms moved by up to 0.05 Å, which gained 0.12 eV, and the defect's structures were given the same moves beforehand. The valence-band top is the perfect cell's highest level, moved by r²SCAN's step from its k-point to the true top. The gap of 6.27 eV is DD-RSH-CAM's by our DFT code on r²SCAN's structure, plus the 0.11 eV by which relaxing widened it at the cell's k-point. DD-RSH-CAM's share of exact exchange falls from 100% at short range to 21% at long range, which is the inverse of the crystal's electronic permittivity, and is half way between at 0.3 Å. Where a band edge is made of d levels whose shell isn't full, DD-RSH-CAM's gap can be far too wide: by 1 to 3 eV in the monoxides from MnO to NiO (Liu et al., 2020, J. Phys.: Condens. Matter 32, 015502). In our tests it is 0.7 eV too wide in TiO₂, whose shell is empty, and in LiCoO₂, whose cobalt has no moment, it is 6.5 eV where HSE06 gives 4.2.", "At a charge of +2 and 0 it was run only without spin, between two states that have spin. So a lower state there may have been missed, and the level that skips it isn't settled.", "With r²SCAN, VASP also relaxed the states that are stable or nearly so in a larger supercell, of 144 atoms whose images lie 12.5 Å apart, and corrected them likewise. That changed their energies by +0.06 eV at +4, +0.04 eV at +3, +0.03 eV at +2, +0.05 eV at +1, +0.07 eV at 0, +0.01 eV at −1 and −0.01 eV at −2. DD-RSH-CAM wasn't run in that cell, and its energies at those charges are given the same changes.", "As the Fermi level rises through the gap, the defect's charge seems to go from +4 to +3, then +1, then −1, then −2. (+4/+3) lies 3.22 eV above the valence-band top and 3.06 eV below the conduction-band bottom. (+3/+1) isn't settled, and came out 3.72 eV above the valence-band top and 2.55 eV below the conduction-band bottom. It takes more than one electron at once, but there the charge +2 lies 0.09 eV higher, so near that a negative U isn't shown. (+1/−1) isn't settled, and came out 3.88 eV above the valence-band top and 2.39 eV below the conduction-band bottom. It takes more than one electron at once, but there the charge 0 lies 0.02 eV higher, so near that a negative U isn't shown. (−1/−2) lies 4.03 eV above the valence-band top and 2.24 eV below the conduction-band bottom.", "Counting from the valence-band top, the study from r²SCAN's energies, in HSE06's gap of 5.2 eV, has (+4/+3) at 2.39 eV; (+3/+1) at 2.95 eV; (+1/−1) at 3.06 eV; (−1/−2) at 3.34 eV. That puts (+4/+3) 2.82 eV, (+3/+1) 2.25 eV, (+1/−1) 2.15 eV and (−1/−2) 1.87 eV below HSE06's conduction-band bottom.", "At a charge of −2, it has 3 Zr at 2.01 to 2.07 Å, where O had 3 Zr at 2.05 to 2.14 Å. At a charge of −1, with one unpaired electron and 62% of the atoms' spin on one C, it has 3 Zr at 2.10 to 2.21 Å, where O had 3 Zr at 2.05 to 2.14 Å. At a charge of +1, with one unpaired electron and 55% of the atoms' spin on one C, it has 1 O at 1.40 Å and 2 Zr at 2.25 to 2.31 Å, where O had 3 Zr at 2.05 to 2.14 Å, and lies 1.0 Å off the site. At a charge of +3, with one unpaired electron and 45% of the atoms' spin on one C, it has 2 O at 1.37 to 1.41 Å, where O had 3 Zr at 2.05 to 2.14 Å, and lies 1.0 Å off the site, and 2 O atoms have moved 0.8 to 1.0 Å towards the defect's site. At a charge of +4, it has 2 O at 1.29 Å, where O had 3 Zr at 2.05 to 2.14 Å, and lies 1.1 Å off the site, and 2 O atoms have moved 0.9 to 1.0 Å towards the defect's site.", "The defect's own relaxation in DD-RSH-CAM gained 0.17 eV at +4, 0.09 eV at +3, 0.07 eV at +2, 0.04 eV at +1, 0.05 eV at 0, 0.01 eV at −1 and 0.02 eV at −2.", "At a charge of +3 the defect can capture a hole from the valence-band top, which frees 3.22 eV. The atoms then move, by 2.4 amu^½ Å in mass-weighted distance, and give 1.44 eV to phonons, so the emission peaks at 1.78 eV. Of that relaxation, 0.34 eV is the correction for the cell's size, mostly for the ions' polarisation beyond it. The motion and its forces are only those within the cell. By the forces that set off that motion, the phonons' mean energy is 102 meV, and so the Huang–Rhys factor is 14. That makes the band 0.90 eV wide at half its height in the cold, and 0.92 eV at 300 K. The two states' parabolas cross 0.55 eV up, which is the classical barrier to capture without light. Any error in DD-RSH-CAM's gap passes into these energies. Stiff modes rule the phonons' mean energy, so the Huang–Rhys factor is a lower bound. This hybrid's light wasn't checked against measurement.", "The levels on the other site are only for information, and are from r²SCAN's energies in the first supercell, counted from HSE06's valence-band top. On O1 it costs 0.75 eV more in mid-gap, and has (+4/+1) at 2.65 eV; (+1/−1) at 2.79 eV; (−1/−2) at 2.83 eV.", "No charge more positive than +4 was calculated, though it may reach one, so a level may be missing. Only the nearest neighbours are listed, so longer bonds may be left out. An element's sites are numbered in the order in which the structure lists them."]}, "run_times": {"this_property": ["Our DFT code, r²SCAN DFPT permittivity and Born charges with their ground state (12 atoms, 72 k-points, further k-points of its own for the field's response): 9 s on 16 vCPUs (Intel Xeon).", "Our DFT code, RPA@r²SCAN dielectric matrix at one q-point with its ground state (12 atoms, 4 k-points, 1,272 empty bands, 150 eV screening cutoff): 15 s on 16 vCPUs (AMD EPYC).", "Our DFT code, DD-RSH-CAM single point (12 atoms, 40 k-points): 30 s on 16 vCPUs (Intel Xeon).", "Our DFT code, DD-RSH-CAM's screened stand-in single point with band energies (12 atoms, 40 k-points, bands at 5 k-points): 45 s on 16 vCPUs (AMD EPYC).", "Our DFT code, r²SCAN single point (12 atoms, 72 k-points): 8 s on 4 vCPUs (AMD EPYC).", "Our DFT code, HSE06 single point with band energies (12 atoms, 40 k-points, bands at 5 k-points): 29 s on 16 vCPUs (AMD EPYC).", "Our DFT code, r²SCAN single point with band energies (12 atoms, 126 k-points, bands at 4 k-points): 7 s on 4 vCPUs (AMD EPYC).", "Our DFT code, r²SCAN DFPT Γ-point phonons, permittivity and Born charges with their ground state (12 atoms, 72 k-points, further k-points of its own for the field's response): 28 s on 16 vCPUs (Intel Xeon).", "pydefect, finite-size charge corrections, 104 runs: 1 to 3 s each on 4 vCPUs, summing to 3.8 min.", "Its runs, timed or not, include those on the perfect crystal, and the semilocal search for the defect's structures."]}}